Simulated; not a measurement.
{"formula": "CaMoO4", "space_group": "I4_1/amd", "property": "Seebeck coefficient against doping and temperature", "of": {"carriers": "electrons"}, "method": {"name": "Boltzmann equation at a constant relaxation time, on r²SCAN's bands with spin–orbit coupling", "program": "The DFT code and BoltzTraP2 26.3.1", "known_error": "In our only tests with gaps over 1 eV in r²SCAN, on three oxides and TiCoSb, whose gaps reach 2.2 eV, it fell short of all 14 measured coefficients, typically by a third."}, "notes": ["BoltzTraP2 interpolated the bands from 75 k-points that symmetry leaves distinct, and misses further points near the edges by about 2 meV.", "Each mass is that of one parabolic band with as many electrons and the same conductivity or Seebeck coefficient.", "The values without an axis are for grains of all orientations side by side.", "While one sign of carrier conducts, the coefficient depends on how the relaxation time changes with energy, and not on its length. The second set of values has scattering in proportion to the density of states, which in doped crystals missed measurements by more, nearly always falling short, and sometimes had the wrong sign.", "The highest power factor is sought among the dopings of 10¹⁷ to 10²¹ per cm³ that give the coefficient the carriers' own sign, and leave the Fermi level within 0.5 eV of the gap.", "Doping only moves the Fermi level in the static crystal's bands, which is crude at 10²¹ per cm³. Phonon drag and polarons are left out, and whether the crystal can be so doped or so heated isn't calculated.", "The remaining notes are on the crystal's structure and ground state.", "In a wide-gap oxide of Ti, V, Nb, Ta, Mo or W, the gap in r²SCAN is typically 0 to 15% below the measured edge of absorption, by our tests."], "caution": "The crystal's structure or ground state is in some doubt; see the notes after the results.", "values": {"net_doping_per_cm3": [1e+18, 1e+19, 1e+20, 1e+21], "seebeck_coefficient_microvolt_per_K": {"300 K": [-520, -323, -144, -38], "600 K": [-611, -414, -222, -74], "900 K": [-665, -467, -272, -104]}, "seebeck_coefficient_with_scattering_by_density_of_states_microvolt_per_K": {"300 K": [-467, -272, -103, -13], "600 K": [-556, -359, -171, -30], "900 K": [-607, -410, -216, -50]}, "seebeck_coefficient_by_axis_microvolt_per_K": {"a": {"300 K": [-520, -324, -144, -39], "600 K": [-612, -414, -223, -74], "900 K": [-666, -468, -273, -104]}, "c": {"300 K": [-519, -323, -143, -38], "600 K": [-610, -413, -221, -73], "900 K": [-664, -466, -272, -103]}}, "conductivity_over_relaxation_time_1e18_per_ohm_m_s": {"300 K": [0.022, 0.22, 2.1, 17], "600 K": [0.021, 0.2, 2.0, 16], "900 K": [0.018, 0.18, 1.8, 15]}, "conductivity_over_relaxation_time_by_axis_1e18_per_ohm_m_s": {"a": {"300 K": [0.021, 0.21, 2.0, 17], "600 K": [0.02, 0.2, 1.9, 16], "900 K": [0.018, 0.18, 1.7, 14]}, "c": {"300 K": [0.024, 0.24, 2.4, 19], "600 K": [0.022, 0.22, 2.2, 18], "900 K": [0.02, 0.2, 2.0, 16]}}, "fermi_level_above_the_conduction_band_bottom_eV": {"300 K": [-0.09, -0.03, 0.05, 0.26], "600 K": [-0.24, -0.12, 0.02, 0.25], "900 K": [-0.41, -0.23, -0.04, 0.22]}, "conductivity_mass_in_electron_masses": {"300 K": [1.3, 1.3, 1.3, 1.6], "600 K": [1.4, 1.4, 1.4, 1.7], "900 K": [1.5, 1.5, 1.6, 1.9]}, "seebeck_mass_in_electron_masses": {"300 K": [1.2, 1.2, 1.2, 1.3], "600 K": [1.2, 1.2, 1.3, 1.3], "900 K": [1.3, 1.3, 1.3, 1.3]}, "highest_power_factor_over_relaxation_time_1e10_W_per_m_K2_s": {"300 K": 4.4, "600 K": 12, "900 K": 18}, "doping_at_that_power_factor_per_cm3": {"300 K": 1e+20, "600 K": 3e+20, "900 K": 4e+20}, "seebeck_coefficient_at_that_power_factor_microvolt_per_K": {"300 K": -136, "600 K": -144, "900 K": -160}, "gap_of_these_bands_eV": 4.2}, "structure": {"origin_choice": 2, "cell": {"a": 7.358, "c": 6.599}, "sites": [["Ca", "4a", 0, 0.75, 0.125], ["Mo", "4b", 0, 0.25, 0.375], ["O", "16h", 0, 0.0615, 0.2095]], "relaxed_in": "r²SCAN", "starting_structure": "a guess, made by putting other elements into another crystal's structure, and relaxing or resizing it with learned potentials"}, "ground_state": {"method": "r²SCAN", "program": "dft", "energy_above_hull_meV_per_atom": 43, "magnetic_order": "none"}, "notes_on_the_results": {"notes": ["The bands have a gap of 4.20 eV, against a gap of 4.21 eV without spin–orbit coupling.", "Within 0.3 eV of their bottom, the conduction bands have minima at Γ (one valley).", "The remaining notes are on the crystal's structure and ground state.", "The crystal lies 43 meV per atom above another structure of this formula, a measured one (COD 1570754) in space group I4_1/a."]}, "run_times": {"this_property": ["r²SCAN+SOC single point with band energies, 2 runs (12 atoms, 45 k-points): 18 s (bands at 69 k-points) and 23 s (bands at 30 k-points) on 16 vCPUs (Intel Xeon).", "BoltzTraP2, band interpolation and Boltzmann transport (12 atoms, 15 bands, 75 irreducible k-points): 8 s on 4 vCPUs (AMD EPYC).", "BoltzTraP2, band interpolation and search for valleys (12 atoms, 15 bands, 75 irreducible k-points): 2 s on 4 vCPUs (AMD EPYC).", "Together these used 12 vCPU-minutes."]}}